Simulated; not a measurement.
{"formula": "HgSO4", "space_group": "Pmn2_1", "property": "relaxed structure and ground state", "method": {"name": "B3LYP", "program": "dft", "in_general": "The crystal is relaxed with density functional theory in a plane-wave PAW code, using B3LYP, a hybrid functional that was fitted to molecules, with a fifth of exact exchange, with spin. DFT starts from a learned potential's guess (PET-MAD or PET-OMat) where that lies near the starting structure, and from the starting structure too where the guess goes far. A few collinear magnetic orders are tried wherever a moment survives, and the relaxation keeps the starting symmetry unless such an order lowers it. All this is at 0 K, for perfectly ordered crystals, without zero-point energy, spin–orbit coupling, a Hubbard U or long-range dispersion forces. Here r²SCAN relaxes each crystal first and searches its magnetic orders. B3LYP then relaxes it again on a coarser k-mesh, and its energy is corrected to the usual mesh by the change that r²SCAN shows between the two. In HSE06, where we tested it, that leaves an error of about 2 meV per atom in an insulator, and up to 20 in a metal. Where both functionals give a crystal no moments and a gap of over 0.15 eV, and r²SCAN shows that the coarser mesh displaces its structure, that is corrected in the same way."}, "values": {"volume_Å3_per_atom": 13.69, "density_g_per_cm3": 6.0, "formation_energy_eV_per_atom": -0.978, "band_gap_eV": 3.31, "least_direct_gap_eV": 3.72, "magnetic_order": "none"}, "structure": {"cell": {"a": 6.587, "b": 4.968, "c": 5.02}, "sites": [["Hg", "2a", 0, 0.177, 0], ["S", "2a", 0, 0.682, 0.4906], ["O", "2a", 0, 0.3945, 0.4208], ["O", "2a", 0, 0.7103, 0.7816], ["O", "4b", 0.1784, 0.8229, 0.3679]], "relaxed_in": "B3LYP", "starting_structure": "a measured one from the Crystallography Open Database", "before_relaxation": {"space_group": "Pmn2_1", "cell": {"a": 6.572, "b": 4.778, "c": 4.812}, "sites": [["Hg", "2a", 0, 0.1724, 0], ["S", "2a", 0, 0.6745, 0.4944], ["O", "2a", 0, 0.3709, 0.432], ["O", "2a", 0, 0.7124, 0.7893], ["O", "4b", 0.1791, 0.8104, 0.3561]]}}, "measured": ["Measured at an unlisted temperature: a = 6.572 Å, b = 4.778 Å and c = 4.812 Å (Zeitschrift für Kristallographie 153, 121, 1980; COD 8103528). The relaxed volume is 8.7% larger. In the measured cell, the relaxed fractional coordinates put every atom within 0.13 Å of its measured place."], "notes_on_the_results": {"notes": ["Relaxed HgSO₄: space group Pmn2_1, 12 atoms in the primitive cell, 13.69 Å³ per atom, 6.00 g/cm³", "Neighbours: Hg has 7 O at 2.22 to 2.87 Å [1 more O at 3.10 Å]. S has 4 O (2 at 1.47 and 2 at 1.50 Å). O1 has 1 S at 1.47 Å and 1 Hg at 2.37 Å (S–O–Hg 131°). O2 has 1 S at 1.47 Å and 2 Hg at 2.56 and 2.87 Å. O3 has 1 S at 1.50 Å and 2 Hg at 2.22 and 2.81 Å.", "The strongest bonds, judged by their lengths, form layers, and the shortest contact between those is Hg–O at 2.56 Å. The longer bonds between the layers would make it count as three-dimensional if all were about 0.1 Å shorter, so calling it layered says little about how firmly the layers hold.", "Formation energy: −0.978 eV per atom, from solid Hg (space group R-3m), orthorhombic S₈ (space group Fddd) and O₂ molecules.", "Magnetism: no moments.", "r²SCAN had relaxed the crystal to 12.85 Å³ per atom.", "Band gap (B3LYP): 3.31 eV, indirect, from a point near k = (0.42, 0.5, 0) to Γ. The least direct gap is 3.72 eV, at Γ. On this structure r²SCAN's gap is 1.87 eV, and its least direct gap is 2.20 eV. Here k is in the reciprocal axes of the conventional cell."]}, "run_times": {"this_calculation": ["r²SCAN single point, 3 runs (12 atoms): from 6 s (32 k-points) to 17 s (240 k-points) on 4 vCPUs, summing to 32 s.", "r²SCAN relaxation, 3 runs (12 atoms): from 11 s (72 k-points, 3 steps) to 27 s (240 k-points, 2 steps) on 4 vCPUs, summing to 50 s.", "B3LYP relaxation (12 atoms, 32 k-points, 10 steps): 72 s on 16 vCPUs (AMD EPYC).", "r²SCAN single point with band energies, 3 runs (12 atoms, 72 k-points): from 10 s (bands at 17 k-points) to 18 s (bands at 90 k-points) on 4 vCPUs (AMD EPYC), summing to 39 s.", "B3LYP single point with band energies (12 atoms, 64 k-points, bands at 2 k-points): 25 s on 16 vCPUs (AMD EPYC).", "Together these used 34 vCPU-minutes."]}}